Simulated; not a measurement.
{"material": "amorphous Sn₇₃In₂₇ oxide", "family": "amorphous oxide semiconductors", "design": {"base": "Sn", "second": "In", "second_percent": 27, "third": null, "third_percent": 0, "fourth": null, "fourth_percent": 0}, "nominal_atomic_percent": {"In": 9.42, "O": 65.1, "Sn": 25.48}, "method": "One cell of this glass, which learned potentials quenched from the melt and DFT then relaxed. One cell's values scatter about the glass's. Springs kept the hot anions from pairing. So fast a quench leaves more disorder than a real glass has, and the composition may really crystallise or unmix. VASP then calculated the cells in r²SCAN+rVV10 at one k-point, without spin. A cell counts as relaxed if no force is over 0.15 eV/Å. A learned potential proposes how the ions follow a strain or a field, and directions in which it slides are pinned. That can leave one cell's modulus a fifth too high. The moduli are Voigt's averages, an upper bound. Neighbours are counted within 1.32 times the cation's usual distance to its three nearest anions, and their means are over the cations. The mean bond length averages each kind of bond's median. The formation energy is from the elements' crystals and molecules, whose runs had their own cutoff and k-meshes, with no correction. The electrons' responses are plain r²SCAN's. The spectrum is of independent electrons on a finer mesh, with the empty bands raised by HSE06's shift. Tauc's line is fitted where α is 30,000 to 200,000 per cm, and no gap is given where it ends well below the cells' lowest transitions. The index is at 633 nm, from ε∞ in a finite field, with that spectrum's dispersion.", "check_against_measurements": {"summary": "Against measurements on dense films and bulk glasses of oxides and oxynitrides, this method's mean error, and its root-mean-square error in a change, were: density 1% low and 5% (45 cases); Young's modulus 18% low and 21% (29 cases); index 1% high and 3% (34 cases); dielectric constant κ 3% low and 37% (76 cases); Tauc gap 13% low and 23% (31 cases, and 1 with no value). Over amorphous materials of all sorts, they were 1% high and 2% for 50 bond lengths, and 1% high and 13% for 53 coordination numbers. No formation energy or thermal conductivity was compared.", "properties": {"density": {"bar": "met", "least_change_taken_as_resolved": "12%"}, "Young's modulus": {"bar": "missed, with an error in a change of 21% (23% among films), against a bar of 11% and 64% for predicting no change", "least_change_taken_as_resolved": "26%"}, "refractive index": {"bar": "missed, with an error in a change of 4.1% among films, against a bar of 3.5% and 19% for predicting no change", "least_change_taken_as_resolved": "7%"}, "dielectric constant κ": {"bar": "missed, with an error in a change of 37% (45% among films), against a bar of 15% and 90% for predicting no change", "least_change_taken_as_resolved": "57%"}, "mean bond length": {"bar": "missed, with an error in a change of 2.7% among films, against a bar of 2% and 22% for predicting no change", "least_change_taken_as_resolved": "4%"}, "mean coordination number": {"bar": "missed, with an error in a change of 13% (15% among films), against a bar of 10% and 69% for predicting no change", "least_change_taken_as_resolved": "17%"}}}, "atoms_in_the_cell": {"In": 10, "O": 67, "Sn": 26}, "density_g_per_cm3": 6.68, "youngs_modulus_gpa": 128.222, "mean_coordination": 5.944, "mean_bond_length_angstrom": 2.101, "formation_energy_ev_per_atom": -1.753, "bulk_modulus_gpa": 112.69, "shear_modulus_gpa": 48.926, "failures": [], "structure_from_the_learned_potential": {"cubic_cell_side_angstrom": 10.985, "positions_angstrom": {"In": [[1.63, 7.279, 10.337], [7.054, 9.002, 0.991], [4.243, 8.035, 2.876], [10.874, 3.856, 0.568], [7.499, 7.575, 7.54], [8.787, 1.067, 1.634], [4.497, 2.106, 5.052], [0.098, 1.205, 4.084], [10.58, 2.936, 6.878], [0.402, 9.201, 2.17]], "O": [[0.646, 9.369, 10.667], [9.6, 8.093, 2.797], [5.674, 4.74, 0.725], [9.002, 1.881, 3.642], [6.3, 1.039, 4.599], [6.98, 4.508, 3.981], [9.507, 7.89, 6.217], [8.911, 8.457, 0.067], [6.79, 2.06, 1.817], [1.56, 2.116, 2.949], [7.666, 10.48, 2.325], [4.008, 3.196, 1.667], [1.68, 0.286, 5.475], [1.796, 4.813, 1.8], [3.824, 1.397, 6.864], [5.525, 6.952, 8.465], [0.03, 5.109, 7.156], [3.219, 5.56, 10.232], [10.114, 0.397, 9.596], [5.715, 9.262, 10.23], [8.111, 5.612, 7.796], [4.047, 0.891, 3.385], [7.56, 0.273, 10.344], [9.284, 2.492, 0.251], [2.373, 0.266, 9.414], [3.445, 3.96, 7.73], [5.834, 3.175, 6.502], [5.024, 0.442, 8.938], [0.735, 4.741, 9.799], [10.812, 10.179, 4.027], [4.753, 0.885, 0.69], [4.024, 2.805, 9.913], [0.296, 9.989, 7.718], [8.475, 3.353, 5.789], [7.17, 6.901, 5.599], [6.62, 2.805, 9.532], [6.398, 7.056, 0.57], [1.474, 2.382, 0.059], [3.117, 9.616, 6.951], [5.069, 5.846, 6.084], [3.219, 3.704, 4.707], [6.853, 7.725, 3.02], [7.577, 0.984, 7.599], [10.573, 3.978, 2.593], [1.65, 5.695, 4.825], [0.507, 7.218, 1.152], [10.756, 0.226, 1.542], [4.17, 8.393, 4.946], [1.256, 2.216, 7.997], [0.848, 8.33, 5.535], [3.58, 7.277, 0.986], [8.384, 9.217, 8.415], [4.594, 5.906, 2.959], [8.364, 9.959, 5.256], [3.295, 8.519, 9.692], [2.308, 9.013, 3.086], [9.442, 5.366, 10.767], [9.989, 0.953, 6.093], [0.182, 3.19, 4.938], [10.77, 7.291, 9.042], [9.583, 5.869, 4.566], [5.155, 9.63, 1.927], [2.747, 6.806, 7.134], [6.045, 9.164, 7.181], [2.434, 10.792, 0.916], [8.457, 5.46, 2.139], [9.514, 3.304, 8.601]], "Sn": [[3.946, 10.394, 10.416], [10.319, 9.795, 5.974], [5.619, 2.763, 0.336], [6.517, 5.794, 2.327], [10.11, 9.234, 9.387], [3.642, 5.194, 1.267], [5.018, 2.399, 8.184], [2.985, 1.522, 1.752], [2.116, 0.371, 7.453], [6.707, 10.387, 8.683], [1.442, 4.057, 3.609], [8.333, 7.963, 4.369], [5.877, 0.395, 2.651], [3.233, 5.15, 6.142], [0.784, 0.448, 10.745], [6.901, 4.881, 6.045], [4.404, 7.945, 6.975], [8.042, 1.146, 5.539], [2.261, 3.582, 9.3], [9.897, 5.38, 8.828], [9.005, 4.049, 3.822], [8.513, 1.816, 9.465], [0.053, 6.53, 5.767], [2.425, 9.422, 5.021], [9.53, 6.855, 1.138], [4.826, 7.244, 10.284]]}}, "structure_relaxed_by_dft": {"cubic_cell_side_angstrom": 10.967, "positions_angstrom": {"In": [[1.628, 7.26, 10.299], [7.064, 9.001, 0.986], [4.251, 8.022, 2.882], [10.848, 3.856, 0.57], [7.48, 7.562, 7.511], [8.771, 1.075, 1.639], [4.476, 2.089, 5.039], [0.094, 1.204, 4.061], [10.58, 2.928, 6.873], [0.408, 9.179, 2.163]], "O": [[0.655, 9.349, 10.642], [9.578, 8.08, 2.784], [5.666, 4.739, 0.716], [8.98, 1.881, 3.641], [6.282, 1.026, 4.592], [6.961, 4.491, 3.97], [9.497, 7.883, 6.205], [8.916, 8.464, 0.058], [6.773, 2.065, 1.825], [1.569, 2.112, 2.956], [7.659, 10.464, 2.338], [4.004, 3.189, 1.67], [1.669, 0.298, 5.461], [1.792, 4.814, 1.808], [3.817, 1.387, 6.854], [5.518, 6.919, 8.45], [0.034, 5.102, 7.147], [3.184, 5.514, 10.217], [10.096, 0.4, 9.58], [5.716, 9.241, 10.216], [8.081, 5.594, 7.779], [4.024, 0.865, 3.378], [7.547, 0.266, 10.337], [9.263, 2.494, 0.248], [2.372, 0.263, 9.404], [3.437, 3.956, 7.715], [5.826, 3.159, 6.486], [5.013, 0.435, 8.922], [0.71, 4.736, 9.781], [10.781, 10.16, 4.01], [4.75, 0.882, 0.682], [4.02, 2.794, 9.896], [0.29, 9.981, 7.704], [8.458, 3.349, 5.784], [7.171, 6.883, 5.572], [6.612, 2.799, 9.516], [6.442, 7.042, 0.561], [1.48, 2.382, 0.074], [3.1, 9.607, 6.952], [5.062, 5.84, 6.072], [3.215, 3.695, 4.7], [6.823, 7.719, 3.015], [7.556, 0.987, 7.589], [10.556, 3.952, 2.59], [1.651, 5.696, 4.814], [0.511, 7.188, 1.14], [10.739, 0.231, 1.543], [4.164, 8.368, 4.952], [1.266, 2.226, 8.005], [0.859, 8.325, 5.519], [3.607, 7.263, 0.969], [8.368, 9.204, 8.392], [4.585, 5.892, 2.964], [8.335, 9.95, 5.251], [3.308, 8.492, 9.657], [2.31, 8.992, 3.077], [9.388, 5.358, 10.742], [9.971, 0.951, 6.091], [0.18, 3.187, 4.933], [10.743, 7.277, 9.015], [9.59, 5.85, 4.562], [5.145, 9.612, 1.912], [2.728, 6.787, 7.15], [6.019, 9.152, 7.172], [2.428, 10.756, 0.921], [8.453, 5.447, 2.142], [9.49, 3.3, 8.578]], "Sn": [[3.939, 10.37, 10.4], [10.307, 9.787, 5.957], [5.611, 2.762, 0.333], [6.512, 5.782, 2.324], [10.099, 9.221, 9.359], [3.637, 5.182, 1.273], [5.012, 2.389, 8.168], [2.974, 1.517, 1.74], [2.107, 0.379, 7.445], [6.696, 10.369, 8.667], [1.442, 4.05, 3.611], [8.307, 7.986, 4.355], [5.862, 0.391, 2.642], [3.229, 5.148, 6.131], [0.783, 0.45, 10.728], [6.883, 4.868, 6.029], [4.372, 7.943, 6.988], [8.024, 1.16, 5.534], [2.27, 3.609, 9.304], [9.863, 5.367, 8.809], [8.998, 4.047, 3.827], [8.499, 1.812, 9.448], [0.06, 6.528, 5.764], [2.434, 9.421, 5.01], [9.51, 6.846, 1.124], [4.859, 7.234, 10.273]]}}, "run_times": ["melt and quench on the learned potential PET-MAD-S 1.6 (with VASP's single points, to correct its pressure), 6 runs (98 to 103 atoms): 2,743 to 4,301 s each on 16 vCPUs (AMD EPYC, Intel Xeon).", "r²SCAN+rVV10 relaxation in VASP, 6 runs (98 to 103 atoms): 396 to 916 s each on 16 vCPUs (AMD EPYC).", "r²SCAN response to a field in VASP, 4 runs (98 to 103 atoms): 2,413 to 3,707 s each on 16 vCPUs (AMD EPYC, Intel Xeon).", "r²SCAN+rVV10 force constants in VASP, 4 runs (98 to 103 atoms): 823 to 1,365 s each on 16 vCPUs (AMD EPYC).", "r²SCAN+rVV10 elastic constants in VASP, 6 runs (98 to 103 atoms): 1,585 to 2,361 s each on 16 vCPUs (AMD EPYC, Intel Xeon).", "HSE06 levels in VASP, 4 runs (98 to 103 atoms): 221 to 388 s each on 16 vCPUs (AMD EPYC, Intel Xeon).", "r²SCAN optical spectrum in VASP, 4 runs (98 to 103 atoms): 1,613 to 2,243 s each on 16 vCPUs (AMD EPYC)."]}